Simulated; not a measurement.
{"formula": "C7H7CuINO2", "space_group": "P2_1/c", "property": "Bader charges", "method": {"name": "r²SCAN+rVV10, with Bader's analysis of the density", "program": "our DFT code", "known_error": "In our tests on over 100 crystals, our DFT code's and VASP's mean charges of an element differed by 0.01 e in the median, and by about 0.3 e at most, in perchlorates, where our DFT code's match a calculation with all the electrons."}, "notes": ["Sites are numbered by element in the order of the structure's list, and are given only where an element's atoms differ by 0.05 e or more.", "A Bader charge is not an oxidation state: in a salt it's usually smaller, and in an alloy it also counts how the atoms share the space.", "Our own script averages the atoms' charges, and gives any maximum of the density on a bond between two like atoms of a non-metal or metalloid to those atoms.", "The values leave out spin–orbit coupling.", "The remaining notes are on the crystal's structure and ground state.", "r²SCAN binds monovalent Cu in halides too weakly against divalent Cu and the metal, by 0.3 to 0.5 eV for each Cu atom in our tests against measurement. So it makes the real CuCl, CuBr and CuI unstable, and halides with less Cu too stable.", "r²SCAN+rVV10 puts Cu's and Ag's filled d levels too high, so such a compound's gap is typically 0.6 to 1.1 eV too narrow, and can close."], "structure": {"cell": {"a": 4.029, "b": 13.559, "c": 15.561, "beta": 88.7}, "sites": [["N", "4e", 0.0357, 0.1507, 0.3696], ["H", "4e", 0.0274, 0.7239, 0.015], ["H", "4e", 0.0472, 0.5061, 0.267], ["H", "4e", 0.225, 0.7269, 0.3235], ["H", "4e", 0.3576, 0.0437, 0.257], ["H", "4e", 0.1587, 0.0915, 0.1644], ["H", "4e", 0.3397, 0.5481, 0.4553], ["H", "4e", 0.4502, 0.6352, 0.7338], ["Cu", "4e", 0.1644, 0.0289, 0.432], ["C", "4e", 0.0137, 0.652, 0.2163], ["C", "4e", 0.0769, 0.7268, 0.0831], ["C", "4e", 0.1228, 0.0692, 0.2313], ["C", "4e", 0.1888, 0.7284, 0.2547], ["C", "4e", 0.25, 0.6947, 0.6176], ["C", "4e", 0.3118, 0.6949, 0.7053], ["C", "4e", 0.3662, 0.6115, 0.5641], ["O", "4e", 0.2566, 0.6101, 0.4853], ["O", "4e", 0.4485, 0.0478, 0.9067], ["I", "4e", 0.3343, 0.0919, 0.5907]], "relaxed_in": "r²SCAN+rVV10", "starting_structure": "a measured one from the Crystallography Open Database"}, "values": {"mean_charges_e": {"N": -1.31, "H": 0.16, "Cu": 0.47, "C": 0.38, "O": -1.24, "I": -0.45}, "charges_of_unlike_sites_e": {"H1": 0.11, "H2": 0.06, "H3": 0.08, "H4": 0.05, "H5": 0.04, "H6": 0.66, "H7": 0.11, "C1": 0.52, "C2": 0.55, "C3": -0.02, "C4": -0.01, "C5": 0.0, "C6": -0.02, "C7": 1.66}, "mean_basin_volumes_Å3": {"N": 13.0, "H": 5.7, "Cu": 14.3, "C": 9.3, "O": 18.0, "I": 41.7}}, "ground_state": {"method": "r²SCAN+rVV10", "program": "our DFT code", "energy_above_hull_meV_per_atom": 176, "magnetic_order": "none"}, "notes_on_the_results": {"notes": ["The remaining notes are on the crystal's structure and ground state.", "Its volume ends 6% smaller than in the measured structure from which it began. The calculation leaves out thermal and zero-point expansion."]}, "run_times": {"this_property": ["Our DFT code, r²SCAN+rVV10 single point with Bader charges (76 atoms, 48 k-points): 87 s on 16 vCPUs (AMD EPYC)."]}}